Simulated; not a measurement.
{"formula": "IrCu2", "space_group": "C2/m", "property": "relaxed structure and formation energy", "method": {"name": "r²SCAN", "program": "dft", "known_error": "On alloys and other crystals with few anions or none in our tests, it missed measured formation enthalpies by 0.05 eV per atom and volumes by 1.5% on average. Its competing phases and elements may have used any of our builds. Put on one zero, their energies agreed within 0.13 meV per atom in nine of ten, but about one magnetic run in fifty ended in another state."}, "notes": ["A learned potential took the relaxation's first steps, and DFT finished it. No distortion of lower symmetry was looked for, except any that an order of spins or orbitals brings, so the crystal may be unstable against one.", "The values with spin–orbit coupling rest on a further run, with no atom moved. All the others leave it out.", "The hull is built from a list of measured and predicted phases of these elements, in the same method. Most of those were relaxed by a learned potential and then loosely by DFT, which in a few left the potential's cell as it was.", "In our tests the cohesive energies of 22 transition metals missed by 0.4 eV per atom on average, and a compound carries its elements' errors in proportion.", "The states at the Fermi level are averaged over about 0.1 eV.", "A label such as Cu1 counts that element's sites, in the structure's order.", "The formation energy is relative to fcc Ir and fcc Cu.", "Our list of phases has no other structure of this formula, so none was compared."], "structure": {"cell": {"a": 8.706, "b": 2.694, "c": 7.072, "beta": 114.49}, "sites": [["Ir", "4i", 0.1607, 0, 0.072], ["Cu", "4i", 0.1708, 0, 0.5883], ["Cu", "4i", 0.4929, 0, 0.7262]], "relaxed_in": "r²SCAN", "before_relaxation": {"source": "a calculated one from the Alexandria database", "space_group": "C2/m", "cell": {"a": 8.783, "b": 2.716, "c": 7.204, "beta": 114.68}, "sites": [["Ir", "4i", 0.1608, 0, 0.0713], ["Cu", "4i", 0.1701, 0, 0.589], ["Cu", "4i", 0.4921, 0, 0.7279]]}}, "values": {"formation_energy_eV_per_atom": 0.048, "energy_above_hull_meV_per_atom": 48, "cohesive_energy_eV_per_atom": 4.92, "band_gap_eV": 0.0, "states_at_fermi_level_per_eV_per_atom": 0.52, "unenhanced_sommerfeld_coefficient_mJ_per_K2_per_mol_of_atoms": 1.22, "density_g_per_cm3": 14.05, "volume_Å3_per_atom": 12.58, "magnetic_order": "none", "formation_energy_with_spin_orbit_eV_per_atom": 0.044, "band_gap_with_spin_orbit_eV": 0.0, "states_at_fermi_level_with_spin_orbit_per_eV_per_atom": 0.52, "dimensions_of_bonding": 3, "is_polar": false, "nearest_neighbours_Å": {"Cu–Cu": 2.48, "Ir–Ir": 2.55}, "neighbours": {"Ir": "5 Ir (1 at 2.55, 2 at 2.57 and 2 at 2.69 Å) and 7 Cu at 2.61 to 2.75 Å [cuboctahedron]", "Cu1": "10 Cu at 2.48 to 2.71 Å and 2 Ir at 2.61 Å [cuboctahedron]", "Cu2": "7 Cu at 2.48 to 2.69 Å and 5 Ir (2 at 2.64, 2 at 2.69 and 1 at 2.75 Å) [cuboctahedron]"}, "lowest_mixture_of_other_formulas": [{"formula": "Cu", "share_of_atoms": 0.667}, {"formula": "Ir", "share_of_atoms": 0.333}], "energy_above_that_mixture_meV_per_atom": 48}, "notes_on_the_results": {"notes": ["No lower state came from starting with parallel or opposed spins."]}, "run_times": {"relaxation_and_ground_state": ["The learned potential PET-MAD, first guess at the structure, which DFT may not use (6 atoms): 11 s on 4 vCPUs (AMD EPYC).", "r²SCAN single point, 10 runs: from 5 s (6 atoms, 432 k-points, light settings) to 31 s (12 atoms, 270 k-points, spin-polarised, light settings) on 4 vCPUs, summing to 2.5 min.", "r²SCAN single point, 2 runs (12 atoms, 216 k-points, spin-polarised, light settings): 10 to 21 s each on 16 vCPUs (AMD EPYC).", "r²SCAN single point (12 atoms, 216 k-points, spin-polarised, light settings): 3 s on one H100 GPU.", "r²SCAN relaxation (6 atoms, 525 k-points, 6 steps): 41 s on 4 vCPUs (Intel Xeon Platinum 8259CL).", "r²SCAN relaxation (6 atoms, 1,296 k-points, 6 steps): 4 s on one H100 GPU.", "r²SCAN single point with band energies (6 atoms, 600 k-points, bands at 793 k-points): 31 s on 4 vCPUs (AMD EPYC).", "r²SCAN single point with density of states (6 atoms, 288 k-points, 2,304-point k-mesh for the density of states): 15 s on 4 vCPUs (Intel Xeon 6975P-C).", "r²SCAN+SOC single point with density of states (6 atoms, 288 k-points, 2,304-point k-mesh for the density of states): 51 s on 16 vCPUs (AMD EPYC).", "Together these used 38 vCPU-minutes and 7 s of an H100."]}}